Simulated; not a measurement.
{"formula": "Zr2Pt2AlSb", "space_group": "I-42d", "property": "electric field gradients and quadrupole couplings", "method": {"name": "r²SCAN", "program": "dft", "known_error": "In our tests on 74 crystals, 83 quadrupole couplings of various elements lay typically 10% from the measured ones, and within 25% four times in five, though small ones can be far off."}, "notes": ["The gradients are for atoms at rest. Vzz is the tensor's principal value of largest size. A coupling is the size of eQVzz/h, for the isotope's tabulated quadrupole moment Q (Stone, IAEA, INDC(NDS)-0833, 2021).", "Spin–orbit coupling is left out, which can move the gradients at and beside Pt and Sb. In our tests it moved some heavy elements' by next to nothing, and Bi's in Bi₂Se₃ by over half.", "The remaining notes are on the crystal's structure and ground state.", "In an intermetallic compound, boride, carbide or silicide of a transition metal, the gap in r²SCAN can be too wide as well as too narrow.", "With spin–orbit coupling a gap in r²SCAN is usually too narrow, so it needn't be nearer the real one than the gap without."], "caution": "Some of these results are doubtful; see the notes after them.", "values": {"sites": {"Zr": {"Vzz_1e21_V_per_m2": -4.17, "asymmetry": 0.93, "isotope": "91Zr", "quadrupole_coupling_size_MHz": 17.8, "highest_NQR_line_MHz": 4.76}, "Pt": {"Vzz_1e21_V_per_m2": null}, "Al": {"Vzz_1e21_V_per_m2": -0.093, "asymmetry": 0.0, "isotope": "27Al", "quadrupole_coupling_size_MHz": 0.331, "highest_NQR_line_MHz": 0.099}, "Sb": {"Vzz_1e21_V_per_m2": 1.03, "asymmetry": 0.0, "Vzz_axis": "along c", "isotope": "121Sb", "quadrupole_coupling_size_MHz": 13.5, "highest_NQR_line_MHz": 4.06}}}, "structure": {"cell": {"a": 6.3, "c": 12.602}, "sites": [["Zr", "8c", 0, 0, 0.2459], ["Pt", "8d", 0.2382, 0.25, 0.125], ["Al", "4a", 0, 0, 0], ["Sb", "4b", 0, 0, 0.5]], "relaxed_in": "r²SCAN", "starting_structure": "a calculated one from the Open Quantum Materials Database"}, "ground_state": {"method": "r²SCAN", "program": "dft", "energy_above_hull_meV_per_atom": 0, "magnetic_order": "none"}, "notes_on_the_results": {"notes": ["In 10²¹ V/m², Vzz comes out as −22.8 (asymmetry 0.70) at Pt. That isn't given as a value, since it's what is left of large parts that cancel, on which our codes have disagreed.", "By Löwdin's projections, Sb's p orbital along the axis of Vzz holds 1.25 electrons, and the two across it 1.24 each on average. These counts move charge from anions to cations, so they compare only between sites with like neighbours, and to about 0.03 electron. In our tests an imbalance of under 0.2 electron followed the gradient poorly.", "Where the asymmetry is near 1, Vzz's sign and axis say little."]}, "run_times": {"this_property": ["r²SCAN single point with electric field gradients (12 atoms, 147 k-points): 11 s on 4 vCPUs (AMD EPYC).", "r²SCAN single point (12 atoms, 147 k-points): 19 s on 4 vCPUs (AMD EPYC).", "Together these used 2.0 vCPU-minutes."]}}